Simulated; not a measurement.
{"formula": "Sr3MgTa2O9", "space_group": "P-3m1", "property": "band gap under pressure", "method": {"name": "r²SCAN, from cells of slightly less and more volume with the shape and atoms relaxed, at 0 K", "program": "dft", "known_error": "In our tests of r²SCAN on nine mostly stiff crystals without moments, the gap's dE/d ln V was on average 1.0 eV from the measured one and its dE/dP 7 meV per GPa, though a soft crystal's error per GPa can be many times that."}, "notes": ["The slopes leave out spin–orbit coupling, which can change them.", "The remaining notes are on the crystal's structure and ground state.", "In a wide-gap oxide of Ti, V, Nb, Ta, Mo or W, the gap in r²SCAN is typically 0 to 15% below the measured edge of absorption, by our tests."], "caution": "Some of these results are doubtful; see the notes after them.", "structure": {"cell": {"a": 5.656, "c": 6.954}, "sites": [["Sr", "1a", 0, 0, 0], ["Sr", "2d", "1/3", "2/3", 0.3373], ["Mg", "1b", 0, 0, 0.5], ["Ta", "2d", "1/3", "2/3", 0.8208], ["O", "3e", 0.5, 0, 0], ["O", "6i", 0.1692, 0.8308, 0.6721]], "relaxed_in": "r²SCAN", "starting_structure": "a calculated one from the Materials Project"}, "values": {"gap_slope_with_pressure_meV_per_GPa": 6.0, "gap_slope_with_log_volume_eV": -0.93, "least_direct_gap_slope_with_log_volume_eV": -1.4, "hydrostatic_bulk_modulus_GPa": 155}, "ground_state": {"method": "r²SCAN", "program": "dft", "energy_above_hull_meV_per_atom": 0, "band_gap_eV": 3.87, "band_gap_with_spin_orbit_eV": 3.79, "magnetic_order": "none"}, "notes_on_the_results": {"notes": ["With 2% less and more volume (steps of 0.02 in ln V), and the shape and atoms relaxed, the pressure changes by +3.24 and −2.96 GPa, which is a bulk modulus of 155 GPa. Each 1% of volume changes a by 0.34% and c by 0.33%.", "The r²SCAN gap changes by +18 meV when squeezed and by −19 meV when stretched, so dE/d ln V is −0.93 eV and dE/dP is 6.0 meV per GPa.", "The least direct gap changes by +28 meV when squeezed and by −28 meV when stretched, so its dE/d ln V is −1.40 eV and its dE/dP is 9.0 meV per GPa.", "A slope of under 1 eV in the volume is within the method's error, so even its sign is unsure."]}, "run_times": {"this_property": ["r²SCAN relaxation in a fixed cell, 5 runs (15 atoms, 243 k-points): from 9 s (3 steps) to 36 s (6 steps) on 16 vCPUs (AMD EPYC), summing to 86 s.", "r²SCAN single point with band energies, 3 runs (15 atoms, 4×4×4 k-mesh, bands at 52 k-points): 19 to 21 s each on 4 vCPUs (Intel Xeon), summing to 60 s.", "Together these used 27 vCPU-minutes."]}}